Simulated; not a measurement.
{"formula": "YCuSe2", "space_group": "C2/m", "property": "point defect", "of": {"defect": "Zr on Y's site"}, "method": {"name": "DD-RSH-CAM supercell at one k-point, with the atoms held where r²SCAN left them after a search in PBEsol, and corrected for its size", "program": "VASP 6.6.1, with our DFT code for the band gap and the permittivities, and pydefect 0.10.1 for the correction", "known_error": "Seventeen donors' levels were 0.19 eV from measured ones on average, but the six deeper than 0.1 eV were 0.4 off and the worst 1.7."}, "notes": ["Charges from +1 to −3 were calculated, in a supercell of 48 atoms whose images lie 9.6 Å apart. There, at one mean-value k-point, away from Γ, VASP relaxed 23 defect structures with PBEsol, and then, with r²SCAN, the best at each charge that the defect held. A relaxation stops, often at its first step in the second functional, once it is predicted to gain under 4 meV more in the first or 8 meV in the second, and that gain is counted. One that runs out of steps may have up to 50 meV left. The size correction (after Kumagai and Oba) uses a static permittivity of 11.2 to 15.9 by axis.", "VASP then ran DD-RSH-CAM on six of the defect's structures and on the perfect cell, with the atoms held. Those are the states that were stable in r²SCAN or might become so, with any other spin that lay lowest in PBEsol but that neither of the two could hold, and the hybrid hasn't tested any other charge. The valence-band top is the perfect cell's highest level, moved by r²SCAN's step from its k-point to the true top, and the gap of 2.2 eV is DD-RSH-CAM's by our DFT code. DD-RSH-CAM's share of exact exchange falls from 100% at short range to 12% at long range, which is the inverse of the crystal's electronic permittivity, and is half way between at 0.4 Å. In our tests DD-RSH-CAM gives Cu₂O its measured gap, but makes those of CuCl, CuBr and CuI 0.5 to 0.8 eV too wide.", "Where Zr has a partly filled d or f shell, its levels are less sure, since its structures and spins come from semilocal functionals, and a hybrid too can misplace such a shell.", "Each charge's spin was chosen at a k-point that splits degenerate levels, and in PBEsol unless another came close there, so a higher one may be the true one. Only the nearest neighbours are listed, so longer bonds may be left out.", "The remaining notes are on the crystal's structure and ground state.", "r²SCAN puts Cu's and Ag's filled d levels too high, so such a compound's gap is typically 0.6 to 1.1 eV too narrow, and can close."], "structure": {"cell": {"a": 14.556, "b": 4.07, "c": 7.088, "beta": 117.98}, "sites": [["Y", "4i", 0.2496, 0, 0.255], ["Cu", "4i", 0.0642, 0, 0.4056], ["Se", "4i", 0.1267, 0, 0.7954], ["Se", "4i", 0.3805, 0, 0.7058]], "relaxed_in": "r²SCAN", "starting_structure": "a guess, made by putting other elements into another crystal's structure, and relaxing or resizing it with learned potentials"}, "values": {"host_band_gap_eV": 2.24, "stable_charges": [1, 0, -1], "transition_levels": [{"charges": "+1/0", "above_valence_band_eV": 1.49, "below_conduction_band_eV": 0.76}, {"charges": "0/-1", "above_valence_band_eV": 2.13, "below_conduction_band_eV": 0.12}]}, "ground_state": {"method": "r²SCAN", "program": "our DFT code", "energy_above_hull_meV_per_atom": 3, "magnetic_order": "none"}, "notes_on_the_results": {"notes": ["As the Fermi level rises through the gap, the defect's charge goes from +1 to 0, then −1. (+1/0) lies 1.49 eV above the valence-band top and 0.76 eV below the conduction-band bottom. (0/−1) lies 2.13 eV above the valence-band top and 0.12 eV below the conduction-band bottom.", "Counting from the valence-band top, the study from r²SCAN's energies, in HSE06's gap of 2.0 eV, has (+1/0) at 1.28 eV; (0/−1) unsettled at 1.91 eV. That puts (+1/0) 0.69 eV below HSE06's conduction-band bottom. That study's energy at a charge of 0 isn't plain r²SCAN's, whose self-interaction tends to spread a carrier. The trapped electron's energy is taken from its orbital, as calculated in the same structure without that carrier.", "At a charge of +1, it has 6 Se at 2.68 to 2.85 Å and 3 Cu at 3.25 to 3.31 Å, where Y had 6 Se at 2.85 to 2.89 Å and 3 Cu at 3.34 Å. At a charge of 0, with one unpaired electron and 77% of the atoms' spin on one Zr, it has 6 Se at 2.69 to 2.88 Å and 3 Cu at 3.27 to 3.37 Å, where Y had 6 Se at 2.85 to 2.89 Å and 3 Cu at 3.34 Å. At a charge of −1, with two unpaired electrons and 67% of the atoms' spin on one Zr, it has 6 Se at 2.77 to 2.92 Å and 3 Cu at 3.25 to 3.34 Å, where Y had 6 Se at 2.85 to 2.89 Å and 3 Cu at 3.34 Å.", "With self-interaction taken out, the study in r²SCAN traps an electron 0.69 eV from the conduction-band bottom, at a charge of 0. Methods can differ by half an eV or more on such a carrier, even on one structure."]}, "run_times": {"this_property": ["Our DFT code, r²SCAN DFPT permittivity and Born charges with their ground state (8 atoms, 135 k-points, further k-points of its own for the field's response): 52 s on 16 vCPUs (AMD EPYC).", "Our DFT code, RPA@r²SCAN dielectric matrix at one q-point with its ground state (8 atoms, 4 k-points, 773 empty bands, 150 eV screening cutoff): 20 s on 16 vCPUs (Intel Xeon).", "Our DFT code, DD-RSH-CAM single point (8 atoms, 108 k-points): 91 s on 16 vCPUs (Intel Xeon).", "Our DFT code, DD-RSH-CAM's screened stand-in single point with band energies (8 atoms, 108 k-points, bands at 2 k-points): 2.4 min on 16 vCPUs (Intel Xeon).", "Our DFT code, r²SCAN single point (8 atoms, 48 k-points): 8 s on 4 vCPUs (Intel Xeon).", "Our DFT code, HSE06 single point with band energies (8 atoms, 108 k-points, bands at 2 k-points): 66 s on 16 vCPUs (AMD EPYC).", "Our DFT code, r²SCAN single point with band energies (8 atoms, 108 k-points, bands at 4 k-points): 11 s on 4 vCPUs (Intel Xeon).", "Our DFT code, r²SCAN DFPT Γ-point phonons, permittivity and Born charges with their ground state (8 atoms, 135 k-points, further k-points of its own for the field's response): 59 s on 16 vCPUs (AMD EPYC).", "pydefect, finite-size charge corrections, 37 runs: 2 to 5 s each on 4 vCPUs, summing to 1.8 min.", "Its runs, timed or not, include those on the perfect crystal, and the semilocal search for the defect's structures."]}}